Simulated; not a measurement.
{"material": "amorphous Lu₀.₇Al₀.₃O₁.₅ on 4H-SiC", "family": "amorphous insulators on GaN and silicon carbide", "design": {"channel": "4H-SiC", "host": "Lu", "guest": "Al", "share": 0.3, "nitrogen": 0}, "what": "one periodic stack of amorphous Lu₀.₇Al₀.₃O₁.₅ and 4H-SiC(0001), with two interfaces", "formula": "Al12Lu28C120H24O72Si120", "method": "Quenched from the melt with the learned potential PET-MAD, and partly relaxed in r²SCAN with the channel's inner planes held. The barriers use this stack's line-up, HSE06 edges for the channel, and dielectric-dependent PBE0 edges for the vibrating glass. The channel is two mirrored halves, whose backs are capped with hydrogen and face each other across a gap.", "check_against_measurements": {"summary": "Barriers for holes were compared with 18 photoemission values from three groups, mostly of simple oxides on GaN. A change of insulator within one group's values was 0.63 eV off, against 1.03 eV for predicting no change, but among the metal oxides alone it was hardly better than predicting no change. Barriers for electrons failed the same check (1.6 eV off, no better than no change), and oxynitrides, the interface's own dipole and the other properties are unchecked.", "properties": {"barrier for holes": {"bar": "missed, with an error in a change of 0.63 eV, where 0.5 was allowed and predicting no change gives 1.03", "least_change_taken_as_resolved": "0.65 eV"}}, "failed": {"barrier for electrons": "an error in a change of 1.63 eV, against a bar of 0.50 and 1.60 for predicting no change"}}, "known_limit": "Against 12 measured cases on GaN and SiC, ten of this method's conduction edges were within about 0.8 eV, as often high as low. MgO's was about 3 eV too low, and that of an oxide of Al and Ti 1.5 eV too high. So a change in the barrier for electrons between insulators was no better than predicting none.", "caveats": ["By our own rule, a cell is partly crystallised if its cations' strongest Bragg peak is over half a perfect crystal's. Glassy ones have 0.15 to 0.4 of it, and some lie between.", "The hybrid's gaps of these glasses can miss those of real films by about 2 eV either way. Silica's is 9.9 eV against a measured 8.9 (Afanas'ev and Stesmans, 2000), and MgO's barriers on GaN are 2.3 eV for holes and 0.1 for electrons, against a measured 1.2 and 2.8 (Supardan and colleagues, 2019)."], "quench_ps": 13.8, "partly_crystallised": false, "strongest_bragg_peak_of_the_cations": 0.372, "barriers_ev": {"electrons": 0.379, "holes": 2.621}, "r2scan_gap_at_one_k_point_ev": 2.561, "largest_force_left_ev_angstrom": 0.059, "structure_from_learned_potential": {"lattice_angstrom": [[9.228, 5.328, 0.0], [-9.228, 5.328, 0.0], [0.0, 0.0, 43.939]], "sites_fractional": [["Si", 0.0022, 0.506, 0.6238], ["Si", 0.1718, 0.8427, 0.6245], ["Si", 0.0022, 0.0077, 0.6234], ["Si", 0.168, 0.3367, 0.6219], ["Si", 0.3371, 0.6741, 0.6262], ["Si", 0.3374, 0.1756, 0.6237], ["Si", 0.5009, 0.511, 0.6252], ["Si", 0.6672, 0.8391, 0.6253], ["Si", 0.5056, 0.0149, 0.6244], ["Si", 0.67, 0.3429, 0.6215], ["Si", 0.8356, 0.6738, 0.6226], ["Si", 0.8357, 0.1717, 0.6223], ["C", 0.1699, 0.6727, 0.611], ["C", 0.3376, 0.0088, 0.6098], ["C", 0.1698, 0.1707, 0.6089], ["C", 0.334, 0.5068, 0.6098], ["C", 0.5018, 0.8422, 0.6114], ["C", 0.5019, 0.3427, 0.6097], ["C", 0.6669, 0.6735, 0.6097], ["C", 0.8332, 0.003, 0.6093], ["C", 0.6708, 0.175, 0.6087], ["C", 0.8374, 0.5067, 0.6088], ["C", 0.0042, 0.8411, 0.6097], ["C", 0.0018, 0.3392, 0.6091], ["Si", 0.1674, 0.6675, 0.5671], ["Si", 0.334, 0.0014, 0.5666], ["Si", 0.1673, 0.1668, 0.566], ["Si", 0.3337, 0.5016, 0.5667], ["Si", 0.5001, 0.8347, 0.5672], ["Si", 0.4999, 0.3352, 0.5664], ["Si", 0.6662, 0.6679, 0.5667], ["Si", 0.8327, 0.9996, 0.5664], ["Si", 0.6671, 0.1675, 0.5659], ["Si", 0.8342, 0.501, 0.5659], ["Si", 0.0009, 0.8349, 0.5665], ["Si", 0.0002, 0.3345, 0.5661], ["C", 0.1667, 0.5, 0.5522], ["C", 0.3333, 0.8333, 0.5522], ["C", 0.1667, 1.0, 0.5522], ["C", 0.3333, 0.3333, 0.5522], ["C", 0.5, 0.6667, 0.5522], ["C", 0.5, 0.1667, 0.5522], ["C", 0.6667, 0.5, 0.5522], ["C", 0.8333, 0.8333, 0.5522], ["C", 0.6667, 1.0, 0.5522], ["C", 0.8333, 0.3333, 0.5522], ["C", 0.0, 0.6667, 0.5522], ["C", 0.0, 0.1667, 0.5522], ["Si", 0.1667, 0.5, 0.5091], ["Si", 0.3333, 0.8333, 0.5091], ["Si", 0.1667, 1.0, 0.5091], ["Si", 0.3333, 0.3333, 0.5091], ["Si", 0.5, 0.6667, 0.5091], ["Si", 0.5, 0.1667, 0.5091], ["Si", 0.6667, 0.5, 0.5091], ["Si", 0.8333, 0.8333, 0.5091], ["Si", 0.6667, 1.0, 0.5091], ["Si", 0.8333, 0.3333, 0.5091], ["Si", 0.0, 0.6667, 0.5091], ["Si", 0.0, 0.1667, 0.5091], ["C", 0.1667, 0.6667, 0.4947], ["C", 0.3333, 0.0, 0.4947], ["C", 0.1667, 0.1667, 0.4947], ["C", 0.3333, 0.5, 0.4947], ["C", 0.5, 0.8333, 0.4947], ["C", 0.5, 0.3333, 0.4947], ["C", 0.6667, 0.6667, 0.4947], ["C", 0.8333, 0.0, 0.4947], ["C", 0.6667, 0.1667, 0.4947], ["C", 0.8333, 0.5, 0.4947], ["C", 0.0, 0.8333, 0.4947], ["C", 0.0, 0.3333, 0.4947], ["Si", 0.1667, 0.6667, 0.4518], ["Si", 0.3333, 0.0, 0.4518], ["Si", 0.1667, 0.1667, 0.4518], ["Si", 0.3333, 0.5, 0.4518], ["Si", 0.5, 0.8333, 0.4518], ["Si", 0.5, 0.3333, 0.4518], ["Si", 0.6667, 0.6667, 0.4518], ["Si", 0.8333, 0.0, 0.4518], ["Si", 0.6667, 0.1667, 0.4518], ["Si", 0.8333, 0.5, 0.4518], ["Si", 0.0, 0.8333, 0.4518], ["Si", 0.0, 0.3333, 0.4518], ["C", 1.0, 0.5, 0.4376], ["C", 0.1667, 0.8333, 0.4376], ["C", 0.0, 0.0, 0.4376], ["C", 0.1667, 0.3333, 0.4376], ["C", 0.3333, 0.6667, 0.4376], ["C", 0.3333, 0.1667, 0.4376], ["C", 0.5, 0.5, 0.4376], ["C", 0.6667, 0.8333, 0.4376], ["C", 0.5, 1.0, 0.4376], ["C", 0.6667, 0.3333, 0.4376], ["C", 0.8333, 0.6667, 0.4376], ["C", 0.8333, 0.1667, 0.4376], ["Si", 1.0, 0.5, 0.3945], ["Si", 0.1667, 0.8333, 0.3945], ["Si", 0.0, 0.0, 0.3945], ["Si", 0.1667, 0.3333, 0.3945], ["Si", 0.3333, 0.6667, 0.3945], ["Si", 0.3333, 0.1667, 0.3945], ["Si", 0.5, 0.5, 0.3945], ["Si", 0.6667, 0.8333, 0.3945], ["Si", 0.5, 1.0, 0.3945], ["Si", 0.6667, 0.3333, 0.3945], ["Si", 0.8333, 0.6667, 0.3945], ["Si", 0.8333, 0.1667, 0.3945], ["C", 0.1667, 0.6667, 0.3801], ["C", 0.3333, 0.0, 0.3801], ["C", 0.1667, 0.1667, 0.3801], ["C", 0.3333, 0.5, 0.3801], ["C", 0.5, 0.8333, 0.3801], ["C", 0.5, 0.3333, 0.3801], ["C", 0.6667, 0.6667, 0.3801], ["C", 0.8333, 0.0, 0.3801], ["C", 0.6667, 0.1667, 0.3801], ["C", 0.8333, 0.5, 0.3801], ["C", 0.0, 0.8333, 0.3801], ["C", 0.0, 0.3333, 0.3801], ["H", 0.1667, 0.6667, 0.3558], ["H", 0.3333, 0.0, 0.3558], ["H", 0.1667, 0.1667, 0.3558], ["H", 0.3333, 0.5, 0.3558], ["H", 0.5, 0.8333, 0.3558], ["H", 0.5, 0.3333, 0.3558], ["H", 0.6667, 0.6667, 0.3558], ["H", 0.8333, 0.0, 0.3558], ["H", 0.6667, 0.1667, 0.3558], ["H", 0.8333, 0.5, 0.3558], ["H", 0.0, 0.8333, 0.3558], ["H", 0.0, 0.3333, 0.3558], ["Si", 0.996, 0.4975, 0.9996], ["Si", 0.1604, 0.8294, 0.9995], ["Si", 0.992, 0.9913, 0.9998], ["Si", 0.1656, 0.3263, 0.9996], ["Si", 0.3313, 0.6636, 0.9998], ["Si", 0.3326, 0.1656, 0.0001], ["Si", 0.4978, 0.497, 0.0003], ["Si", 0.6632, 0.8316, 0.9985], ["Si", 0.4971, 0.9974, 0.001], ["Si", 0.6626, 0.3295, 0.9983], ["Si", 0.8271, 0.6616, 0.9985], ["Si", 0.8314, 0.1647, 0.9993], ["C", 0.1642, 0.6644, 0.0135], ["C", 0.329, 0.9966, 0.0138], ["C", 0.1631, 0.1605, 0.0141], ["C", 0.3302, 0.4964, 0.0137], ["C", 0.4968, 0.8305, 0.0143], ["C", 0.4991, 0.3313, 0.0142], ["C", 0.6637, 0.6651, 0.0137], ["C", 0.8292, 0.998, 0.0137], ["C", 0.6649, 0.1652, 0.0138], ["C", 0.8286, 0.4956, 0.0134], ["C", 0.9949, 0.8271, 0.0141], ["C", 0.9994, 0.3313, 0.0133], ["Si", 0.1663, 0.6665, 0.057], ["Si", 0.3321, 0.9992, 0.0572], ["Si", 0.166, 0.1655, 0.0571], ["Si", 0.3327, 0.4995, 0.0571], ["Si", 0.4996, 0.8327, 0.0572], ["Si", 0.5004, 0.3332, 0.0572], ["Si", 0.6665, 0.6667, 0.0569], ["Si", 0.8324, 0.9996, 0.0569], ["Si", 0.6667, 0.1668, 0.0571], ["Si", 0.8321, 0.4991, 0.0568], ["Si", 0.999, 0.832, 0.0571], ["Si", 1.0, 0.3329, 0.0569], ["C", 0.1667, 0.5, 0.0715], ["C", 0.3333, 0.8333, 0.0715], ["C", 0.1667, 1.0, 0.0715], ["C", 0.3333, 0.3333, 0.0715], ["C", 0.5, 0.6667, 0.0715], ["C", 0.5, 0.1667, 0.0715], ["C", 0.6667, 0.5, 0.0715], ["C", 0.8333, 0.8333, 0.0715], ["C", 0.6667, 1.0, 0.0715], ["C", 0.8333, 0.3333, 0.0715], ["C", 0.0, 0.6667, 0.0715], ["C", 0.0, 0.1667, 0.0715], ["Si", 0.1667, 0.5, 0.1146], ["Si", 0.3333, 0.8333, 0.1146], ["Si", 0.1667, 1.0, 0.1146], ["Si", 0.3333, 0.3333, 0.1146], ["Si", 0.5, 0.6667, 0.1146], ["Si", 0.5, 0.1667, 0.1146], ["Si", 0.6667, 0.5, 0.1146], ["Si", 0.8333, 0.8333, 0.1146], ["Si", 0.6667, 1.0, 0.1146], ["Si", 0.8333, 0.3333, 0.1146], ["Si", 0.0, 0.6667, 0.1146], ["Si", 0.0, 0.1667, 0.1146], ["C", 0.1667, 0.6667, 0.129], ["C", 0.3333, 0.0, 0.129], ["C", 0.1667, 0.1667, 0.129], ["C", 0.3333, 0.5, 0.129], ["C", 0.5, 0.8333, 0.129], ["C", 0.5, 0.3333, 0.129], ["C", 0.6667, 0.6667, 0.129], ["C", 0.8333, 0.0, 0.129], ["C", 0.6667, 0.1667, 0.129], ["C", 0.8333, 0.5, 0.129], ["C", 0.0, 0.8333, 0.129], ["C", 0.0, 0.3333, 0.129], ["Si", 0.1667, 0.6667, 0.1719], ["Si", 0.3333, 0.0, 0.1719], ["Si", 0.1667, 0.1667, 0.1719], ["Si", 0.3333, 0.5, 0.1719], ["Si", 0.5, 0.8333, 0.1719], ["Si", 0.5, 0.3333, 0.1719], ["Si", 0.6667, 0.6667, 0.1719], ["Si", 0.8333, 0.0, 0.1719], ["Si", 0.6667, 0.1667, 0.1719], ["Si", 0.8333, 0.5, 0.1719], ["Si", 0.0, 0.8333, 0.1719], ["Si", 0.0, 0.3333, 0.1719], ["C", 1.0, 0.5, 0.1861], ["C", 0.1667, 0.8333, 0.1861], ["C", 0.0, 0.0, 0.1861], ["C", 0.1667, 0.3333, 0.1861], ["C", 0.3333, 0.6667, 0.1861], ["C", 0.3333, 0.1667, 0.1861], ["C", 0.5, 0.5, 0.1861], ["C", 0.6667, 0.8333, 0.1861], ["C", 0.5, 1.0, 0.1861], ["C", 0.6667, 0.3333, 0.1861], ["C", 0.8333, 0.6667, 0.1861], ["C", 0.8333, 0.1667, 0.1861], ["Si", 1.0, 0.5, 0.2292], ["Si", 0.1667, 0.8333, 0.2292], ["Si", 0.0, 0.0, 0.2292], ["Si", 0.1667, 0.3333, 0.2292], ["Si", 0.3333, 0.6667, 0.2292], ["Si", 0.3333, 0.1667, 0.2292], ["Si", 0.5, 0.5, 0.2292], ["Si", 0.6667, 0.8333, 0.2292], ["Si", 0.5, 1.0, 0.2292], ["Si", 0.6667, 0.3333, 0.2292], ["Si", 0.8333, 0.6667, 0.2292], ["Si", 0.8333, 0.1667, 0.2292], ["C", 0.1667, 0.6667, 0.2436], ["C", 0.3333, 0.0, 0.2436], ["C", 0.1667, 0.1667, 0.2436], ["C", 0.3333, 0.5, 0.2436], ["C", 0.5, 0.8333, 0.2436], ["C", 0.5, 0.3333, 0.2436], ["C", 0.6667, 0.6667, 0.2436], ["C", 0.8333, 0.0, 0.2436], ["C", 0.6667, 0.1667, 0.2436], ["C", 0.8333, 0.5, 0.2436], ["C", 0.0, 0.8333, 0.2436], ["C", 0.0, 0.3333, 0.2436], ["H", 0.1667, 0.6667, 0.2679], ["H", 0.3333, 0.0, 0.2679], ["H", 0.1667, 0.1667, 0.2679], ["H", 0.3333, 0.5, 0.2679], ["H", 0.5, 0.8333, 0.2679], ["H", 0.5, 0.3333, 0.2679], ["H", 0.6667, 0.6667, 0.2679], ["H", 0.8333, 0.0, 0.2679], ["H", 0.6667, 0.1667, 0.2679], ["H", 0.8333, 0.5, 0.2679], ["H", 0.0, 0.8333, 0.2679], ["H", 0.0, 0.3333, 0.2679], ["Lu", 0.1655, 0.1322, 0.8623], ["Lu", 0.3709, 0.5623, 0.7635], ["O", 0.671, 0.3485, 0.6593], ["O", 0.4885, 0.6753, 0.8431], ["Lu", 0.5112, 0.659, 0.9338], ["O", 0.4884, 0.5247, 0.6622], ["O", 0.9667, 0.6599, 0.7972], ["O", 0.4554, 0.119, 0.7881], ["Lu", 0.9742, 0.6567, 0.932], ["Lu", 0.1699, 0.5662, 0.6998], ["Lu", 0.4708, 0.2838, 0.7557], ["O", 0.505, 0.9676, 0.9027], ["Lu", 0.3823, 0.0211, 0.8723], ["Al", 0.2697, 0.0469, 0.8021], ["Lu", 0.7297, 0.9175, 0.7583], ["O", 0.9821, 0.9759, 0.9632], ["O", 0.8634, 0.5875, 0.71], ["O", 0.6894, 0.4754, 0.759], ["Lu", 0.085, 0.0501, 0.7521], ["O", 0.1939, 0.8081, 0.8937], ["O", 0.8737, 0.8187, 0.7575], ["O", 0.6524, 0.8265, 0.9617], ["O", 0.0787, 0.2078, 0.9023], ["O", 0.6125, 0.2928, 0.8932], ["Al", 0.6843, 0.5332, 0.722], ["O", 0.6223, 0.5029, 0.8372], ["O", 0.3551, 0.6801, 0.8977], ["O", 0.7785, 0.2921, 0.7063], ["O", 0.8238, 0.6526, 0.9614], ["O", 0.4946, 0.999, 0.9634], ["O", 0.6502, 0.3174, 0.96], ["O", 0.3954, 0.2486, 0.8461], ["Lu", 0.7415, 0.6424, 0.7942], ["O", 0.9944, 0.5026, 0.6622], ["O", 0.2712, 0.2362, 0.7348], ["O", 0.6703, 0.0973, 0.75], ["O", 0.8423, 0.1679, 0.6596], ["O", 0.4926, 0.4918, 0.9627], ["O", 0.1652, 0.31, 0.962], ["Lu", 0.3213, 0.3518, 0.6932], ["O", 0.578, 0.7149, 0.7824], ["Lu", 0.9154, 0.2904, 0.7434], ["Al", 0.4991, 0.7993, 0.8129], ["Al", 0.1854, 0.6429, 0.8824], ["O", 0.3541, 0.1917, 0.6618], ["O", 0.9477, 0.1256, 0.7701], ["O", 0.6998, 0.2919, 0.8386], ["Lu", 0.6713, 0.0502, 0.6968], ["O", 0.5235, 0.0552, 0.6614], ["O", 0.347, 0.6757, 0.6639], ["Lu", 0.0166, 0.3348, 0.9339], ["Lu", 0.3352, 0.8356, 0.9357], ["O", 0.0838, 0.5859, 0.8484], ["O", 0.6535, 0.6748, 0.712], ["Lu", 0.1487, 0.1115, 0.9361], ["O", 0.6546, 0.9645, 0.8026], ["O", 0.0499, 0.5134, 0.9057], ["O", 0.9952, 0.1707, 0.8414], ["Lu", 0.7009, 0.6743, 0.871], ["Lu", 0.3976, 0.4451, 0.8276], ["Al", 0.5101, 0.2092, 0.6826], ["Lu", 0.0869, 0.5474, 0.7996], ["O", 0.0689, 0.5287, 0.748], ["O", 0.6673, 0.8453, 0.8892], ["O", 0.3063, 0.1346, 0.9017], ["O", 0.8339, 0.2228, 0.8995], ["O", 0.0787, 0.9158, 0.7131], ["O", 0.8367, 0.6729, 0.6588], ["Lu", 0.4953, 0.3393, 0.9293], ["O", 0.0724, 0.3204, 0.7092], ["O", 0.3602, 0.5539, 0.7143], ["O", 0.1557, 0.822, 0.961], ["O", 0.3396, 0.1752, 0.9628], ["O", 0.8657, 0.0373, 0.7106], ["O", 0.1558, 0.315, 0.6589], ["Lu", 0.6857, 0.1703, 0.7993], ["O", 0.8317, 0.1754, 0.9614], ["O", 0.2043, 0.422, 0.8014], ["O", 0.9977, 0.0232, 0.6608], ["Al", 0.58, 0.3391, 0.8555], ["O", 0.2292, 0.7794, 0.7199], ["Lu", 0.409, 0.9226, 0.7513], ["O", 0.8345, 0.7816, 0.8326], ["Al", 0.4996, 0.8132, 0.8743], ["O", 0.8637, 0.6075, 0.8845], ["O", 0.533, 0.5191, 0.9011], ["O", 0.9937, 0.4995, 0.9621], ["Al", 0.5145, 0.6946, 0.6903], ["O", 0.3433, 0.7366, 0.7859], ["Al", 0.235, 0.9228, 0.6975], ["Lu", 0.8667, 0.83, 0.6919], ["O", 0.4113, 0.0678, 0.7121], ["O", 0.1997, 0.9324, 0.7695], ["Al", 0.0463, 0.2313, 0.8032], ["O", 0.9941, 0.9381, 0.881], ["O", 0.1762, 0.147, 0.8006], ["O", 0.5391, 0.3625, 0.7078], ["O", 0.2143, 0.9652, 0.838], ["Al", 0.9892, 0.1753, 0.6812], ["Lu", 0.8705, 0.0525, 0.8804], ["Lu", 0.6571, 0.1499, 0.9316], ["O", 0.3375, 0.667, 0.9617], ["Al", 0.8305, 0.4464, 0.6833], ["O", 0.4477, 0.4317, 0.7833], ["Lu", 0.0223, 0.7233, 0.7485], ["Lu", 0.8674, 0.4069, 0.8726], ["O", 0.4478, 0.8891, 0.8443], ["Lu", 0.0132, 0.7718, 0.849], ["O", 0.9197, 0.3212, 0.7954], ["O", 0.1859, 0.8549, 0.6611], ["O", 0.6597, 0.8373, 0.6635], ["O", 0.536, 0.8451, 0.72]]}, "structure_after_r2scan": {"lattice_angstrom": [[9.228, 5.328, 0.0], [-9.228, 5.328, 0.0], [0.0, 0.0, 43.939]], "sites_fractional": [["Si", 0.0017, 0.5022, 0.624], ["Si", 0.1714, 0.8394, 0.6246], ["Si", 0.0022, 0.0048, 0.6235], ["Si", 0.1678, 0.3342, 0.6222], ["Si", 0.3364, 0.6705, 0.6264], ["Si", 0.337, 0.1719, 0.6236], ["Si", 0.5006, 0.5074, 0.6254], ["Si", 0.6666, 0.8358, 0.6255], ["Si", 0.5048, 0.0108, 0.6242], ["Si", 0.6698, 0.3395, 0.6218], ["Si", 0.8357, 0.672, 0.623], ["Si", 0.8354, 0.1686, 0.6224], ["C", 0.1692, 0.6696, 0.6112], ["C", 0.337, 0.0056, 0.6097], ["C", 0.1698, 0.1687, 0.609], ["C", 0.3339, 0.504, 0.61], ["C", 0.5013, 0.839, 0.6115], ["C", 0.5021, 0.3399, 0.6099], ["C", 0.6666, 0.6707, 0.6099], ["C", 0.833, 0.0003, 0.6095], ["C", 0.6706, 0.1722, 0.6088], ["C", 0.8371, 0.5045, 0.6092], ["C", 0.0044, 0.8389, 0.6097], ["C", 0.0017, 0.3364, 0.6091], ["Si", 0.1672, 0.6668, 0.5672], ["Si", 0.3339, 0.0009, 0.5666], ["Si", 0.1673, 0.1664, 0.5662], ["Si", 0.3335, 0.501, 0.5668], ["Si", 0.5, 0.8341, 0.5673], ["Si", 0.5, 0.3348, 0.5666], ["Si", 0.6661, 0.6674, 0.5668], ["Si", 0.8326, 0.999, 0.5665], ["Si", 0.6672, 0.1672, 0.566], ["Si", 0.8342, 0.5007, 0.5662], ["Si", 0.001, 0.8346, 0.5667], ["Si", 0.0002, 0.3341, 0.5662], ["C", 0.1667, 0.5, 0.5522], ["C", 0.3333, 0.8333, 0.5522], ["C", 0.1667, 1.0, 0.5522], ["C", 0.3333, 0.3333, 0.5522], ["C", 0.5, 0.6667, 0.5522], ["C", 0.5, 0.1667, 0.5522], ["C", 0.6667, 0.5, 0.5522], ["C", 0.8333, 0.8333, 0.5522], ["C", 0.6667, 1.0, 0.5522], ["C", 0.8333, 0.3333, 0.5522], ["C", 0.0, 0.6667, 0.5522], ["C", 0.0, 0.1667, 0.5522], ["Si", 0.1667, 0.5, 0.5091], ["Si", 0.3333, 0.8333, 0.5091], ["Si", 0.1667, 1.0, 0.5091], ["Si", 0.3333, 0.3333, 0.5091], ["Si", 0.5, 0.6667, 0.5091], ["Si", 0.5, 0.1667, 0.5091], ["Si", 0.6667, 0.5, 0.5091], ["Si", 0.8333, 0.8333, 0.5091], ["Si", 0.6667, 1.0, 0.5091], ["Si", 0.8333, 0.3333, 0.5091], ["Si", 0.0, 0.6667, 0.5091], ["Si", 0.0, 0.1667, 0.5091], ["C", 0.1667, 0.6667, 0.4947], ["C", 0.3333, 0.0, 0.4947], ["C", 0.1667, 0.1667, 0.4947], ["C", 0.3333, 0.5, 0.4947], ["C", 0.5, 0.8333, 0.4947], ["C", 0.5, 0.3333, 0.4947], ["C", 0.6667, 0.6667, 0.4947], ["C", 0.8333, 0.0, 0.4947], ["C", 0.6667, 0.1667, 0.4947], ["C", 0.8333, 0.5, 0.4947], ["C", 0.0, 0.8333, 0.4947], ["C", 0.0, 0.3333, 0.4947], ["Si", 0.1667, 0.6667, 0.4518], ["Si", 0.3333, 0.0, 0.4518], ["Si", 0.1667, 0.1667, 0.4518], ["Si", 0.3333, 0.5, 0.4518], ["Si", 0.5, 0.8333, 0.4518], ["Si", 0.5, 0.3333, 0.4518], ["Si", 0.6667, 0.6667, 0.4518], ["Si", 0.8333, 0.0, 0.4518], ["Si", 0.6667, 0.1667, 0.4518], ["Si", 0.8333, 0.5, 0.4518], ["Si", 0.0, 0.8333, 0.4518], ["Si", 0.0, 0.3333, 0.4518], ["C", 1.0, 0.5, 0.4376], ["C", 0.1667, 0.8333, 0.4376], ["C", 0.0, 0.0, 0.4376], ["C", 0.1667, 0.3333, 0.4376], ["C", 0.3333, 0.6667, 0.4376], ["C", 0.3333, 0.1667, 0.4376], ["C", 0.5, 0.5, 0.4376], ["C", 0.6667, 0.8333, 0.4376], ["C", 0.5, 1.0, 0.4376], ["C", 0.6667, 0.3333, 0.4376], ["C", 0.8333, 0.6667, 0.4376], ["C", 0.8333, 0.1667, 0.4376], ["Si", 1.0, 0.5, 0.3945], ["Si", 0.1667, 0.8333, 0.3945], ["Si", 0.0, 0.0, 0.3945], ["Si", 0.1667, 0.3333, 0.3945], ["Si", 0.3333, 0.6667, 0.3945], ["Si", 0.3333, 0.1667, 0.3945], ["Si", 0.5, 0.5, 0.3945], ["Si", 0.6667, 0.8333, 0.3945], ["Si", 0.5, 1.0, 0.3945], ["Si", 0.6667, 0.3333, 0.3945], ["Si", 0.8333, 0.6667, 0.3945], ["Si", 0.8333, 0.1667, 0.3945], ["C", 0.1667, 0.6667, 0.3801], ["C", 0.3333, 0.0, 0.3801], ["C", 0.1667, 0.1667, 0.3801], ["C", 0.3333, 0.5, 0.3801], ["C", 0.5, 0.8333, 0.3801], ["C", 0.5, 0.3333, 0.3801], ["C", 0.6667, 0.6667, 0.3801], ["C", 0.8333, 0.0, 0.3801], ["C", 0.6667, 0.1667, 0.3801], ["C", 0.8333, 0.5, 0.3801], ["C", 0.0, 0.8333, 0.3801], ["C", 0.0, 0.3333, 0.3801], ["H", 0.1667, 0.6667, 0.3558], ["H", 0.3333, 0.0, 0.3558], ["H", 0.1667, 0.1667, 0.3558], ["H", 0.3333, 0.5, 0.3558], ["H", 0.5, 0.8333, 0.3558], ["H", 0.5, 0.3333, 0.3558], ["H", 0.6667, 0.6667, 0.3558], ["H", 0.8333, 0.0, 0.3558], ["H", 0.6667, 0.1667, 0.3558], ["H", 0.8333, 0.5, 0.3558], ["H", 0.0, 0.8333, 0.3558], ["H", 0.0, 0.3333, 0.3558], ["Si", 0.9967, 0.4958, 0.9996], ["Si", 0.1607, 0.8284, 0.9995], ["Si", 0.9916, 0.9901, 0.0003], ["Si", 0.166, 0.3248, 0.9998], ["Si", 0.3323, 0.6621, 1.0], ["Si", 0.3329, 0.1648, 0.0008], ["Si", 0.4985, 0.4959, 0.0005], ["Si", 0.6638, 0.8303, 0.9988], ["Si", 0.4968, 0.9959, 0.0011], ["Si", 0.6631, 0.3279, 0.9986], ["Si", 0.8285, 0.6607, 0.9985], ["Si", 0.8309, 0.1628, 0.9997], ["C", 0.1648, 0.6633, 0.0134], ["C", 0.3291, 0.9955, 0.0139], ["C", 0.1631, 0.1593, 0.0145], ["C", 0.3307, 0.4951, 0.0138], ["C", 0.4972, 0.8296, 0.0144], ["C", 0.4998, 0.3307, 0.0144], ["C", 0.6648, 0.664, 0.0137], ["C", 0.8292, 0.9968, 0.0141], ["C", 0.6646, 0.1635, 0.0139], ["C", 0.8295, 0.4945, 0.0134], ["C", 0.9954, 0.8262, 0.0142], ["C", 0.9996, 0.3299, 0.0134], ["Si", 0.1664, 0.6662, 0.0569], ["Si", 0.332, 0.9988, 0.0572], ["Si", 0.1659, 0.1652, 0.0573], ["Si", 0.3327, 0.4992, 0.0571], ["Si", 0.4997, 0.8325, 0.0572], ["Si", 0.5006, 0.3332, 0.0573], ["Si", 0.6667, 0.6665, 0.0568], ["Si", 0.8322, 0.9994, 0.057], ["Si", 0.6665, 0.1664, 0.0571], ["Si", 0.8322, 0.4988, 0.0567], ["Si", 0.9991, 0.8317, 0.0571], ["Si", 0.0, 0.3327, 0.0569], ["C", 0.1667, 0.5, 0.0715], ["C", 0.3333, 0.8333, 0.0715], ["C", 0.1667, 1.0, 0.0715], ["C", 0.3333, 0.3333, 0.0715], ["C", 0.5, 0.6667, 0.0715], ["C", 0.5, 0.1667, 0.0715], ["C", 0.6667, 0.5, 0.0715], ["C", 0.8333, 0.8333, 0.0715], ["C", 0.6667, 1.0, 0.0715], ["C", 0.8333, 0.3333, 0.0715], ["C", 0.0, 0.6667, 0.0715], ["C", 0.0, 0.1667, 0.0715], ["Si", 0.1667, 0.5, 0.1146], ["Si", 0.3333, 0.8333, 0.1146], ["Si", 0.1667, 1.0, 0.1146], ["Si", 0.3333, 0.3333, 0.1146], ["Si", 0.5, 0.6667, 0.1146], ["Si", 0.5, 0.1667, 0.1146], ["Si", 0.6667, 0.5, 0.1146], ["Si", 0.8333, 0.8333, 0.1146], ["Si", 0.6667, 1.0, 0.1146], ["Si", 0.8333, 0.3333, 0.1146], ["Si", 0.0, 0.6667, 0.1146], ["Si", 0.0, 0.1667, 0.1146], ["C", 0.1667, 0.6667, 0.129], ["C", 0.3333, 0.0, 0.129], ["C", 0.1667, 0.1667, 0.129], ["C", 0.3333, 0.5, 0.129], ["C", 0.5, 0.8333, 0.129], ["C", 0.5, 0.3333, 0.129], ["C", 0.6667, 0.6667, 0.129], ["C", 0.8333, 0.0, 0.129], ["C", 0.6667, 0.1667, 0.129], ["C", 0.8333, 0.5, 0.129], ["C", 0.0, 0.8333, 0.129], ["C", 0.0, 0.3333, 0.129], ["Si", 0.1667, 0.6667, 0.1719], ["Si", 0.3333, 0.0, 0.1719], ["Si", 0.1667, 0.1667, 0.1719], ["Si", 0.3333, 0.5, 0.1719], ["Si", 0.5, 0.8333, 0.1719], ["Si", 0.5, 0.3333, 0.1719], ["Si", 0.6667, 0.6667, 0.1719], ["Si", 0.8333, 0.0, 0.1719], ["Si", 0.6667, 0.1667, 0.1719], ["Si", 0.8333, 0.5, 0.1719], ["Si", 0.0, 0.8333, 0.1719], ["Si", 0.0, 0.3333, 0.1719], ["C", 1.0, 0.5, 0.1861], ["C", 0.1667, 0.8333, 0.1861], ["C", 0.0, 0.0, 0.1861], ["C", 0.1667, 0.3333, 0.1861], ["C", 0.3333, 0.6667, 0.1861], ["C", 0.3333, 0.1667, 0.1861], ["C", 0.5, 0.5, 0.1861], ["C", 0.6667, 0.8333, 0.1861], ["C", 0.5, 1.0, 0.1861], ["C", 0.6667, 0.3333, 0.1861], ["C", 0.8333, 0.6667, 0.1861], ["C", 0.8333, 0.1667, 0.1861], ["Si", 1.0, 0.5, 0.2292], ["Si", 0.1667, 0.8333, 0.2292], ["Si", 0.0, 0.0, 0.2292], ["Si", 0.1667, 0.3333, 0.2292], ["Si", 0.3333, 0.6667, 0.2292], ["Si", 0.3333, 0.1667, 0.2292], ["Si", 0.5, 0.5, 0.2292], ["Si", 0.6667, 0.8333, 0.2292], ["Si", 0.5, 1.0, 0.2292], ["Si", 0.6667, 0.3333, 0.2292], ["Si", 0.8333, 0.6667, 0.2292], ["Si", 0.8333, 0.1667, 0.2292], ["C", 0.1667, 0.6667, 0.2436], ["C", 0.3333, 0.0, 0.2436], ["C", 0.1667, 0.1667, 0.2436], ["C", 0.3333, 0.5, 0.2436], ["C", 0.5, 0.8333, 0.2436], ["C", 0.5, 0.3333, 0.2436], ["C", 0.6667, 0.6667, 0.2436], ["C", 0.8333, 0.0, 0.2436], ["C", 0.6667, 0.1667, 0.2436], ["C", 0.8333, 0.5, 0.2436], ["C", 0.0, 0.8333, 0.2436], ["C", 0.0, 0.3333, 0.2436], ["H", 0.1667, 0.6667, 0.2679], ["H", 0.3333, 0.0, 0.2679], ["H", 0.1667, 0.1667, 0.2679], ["H", 0.3333, 0.5, 0.2679], ["H", 0.5, 0.8333, 0.2679], ["H", 0.5, 0.3333, 0.2679], ["H", 0.6667, 0.6667, 0.2679], ["H", 0.8333, 0.0, 0.2679], ["H", 0.6667, 0.1667, 0.2679], ["H", 0.8333, 0.5, 0.2679], ["H", 0.0, 0.8333, 0.2679], ["H", 0.0, 0.3333, 0.2679], ["Lu", 0.1629, 0.1137, 0.8631], ["Lu", 0.373, 0.5477, 0.7635], ["O", 0.671, 0.3405, 0.6598], ["O", 0.4904, 0.6623, 0.8433], ["Lu", 0.5159, 0.6574, 0.9339], ["O", 0.4883, 0.5184, 0.6626], ["O", 0.967, 0.6446, 0.7973], ["O", 0.4551, 0.105, 0.7885], ["Lu", 0.9755, 0.6489, 0.932], ["Lu", 0.1695, 0.5534, 0.6996], ["Lu", 0.4742, 0.272, 0.7557], ["O", 0.5068, 0.9569, 0.9029], ["Lu", 0.385, 0.0108, 0.8724], ["Al", 0.2695, 0.0311, 0.802], ["Lu", 0.7303, 0.9042, 0.7586], ["O", 0.9796, 0.9749, 0.9638], ["O", 0.863, 0.5706, 0.7094], ["O", 0.6922, 0.4634, 0.758], ["Lu", 0.0883, 0.0387, 0.7526], ["O", 0.1934, 0.7957, 0.8937], ["O", 0.8746, 0.8063, 0.7574], ["O", 0.6535, 0.8252, 0.962], ["O", 0.0775, 0.1933, 0.903], ["O", 0.6131, 0.2837, 0.8949], ["Al", 0.6852, 0.5219, 0.7211], ["O", 0.624, 0.489, 0.8379], ["O", 0.3561, 0.6697, 0.8978], ["O", 0.7735, 0.2743, 0.7071], ["O", 0.8286, 0.6514, 0.9614], ["O", 0.4924, 0.9957, 0.9635], ["O", 0.6509, 0.3138, 0.9605], ["O", 0.3947, 0.2372, 0.8481], ["Lu", 0.7371, 0.6258, 0.7939], ["O", 0.9935, 0.4918, 0.6625], ["O", 0.2737, 0.2285, 0.7358], ["O", 0.6665, 0.0812, 0.7513], ["O", 0.8416, 0.1634, 0.6598], ["O", 0.4954, 0.4904, 0.9631], ["O", 0.1656, 0.3056, 0.9623], ["Lu", 0.32, 0.3399, 0.6932], ["O", 0.5792, 0.7034, 0.7824], ["Lu", 0.9126, 0.2743, 0.7438], ["Al", 0.5027, 0.786, 0.813], ["Al", 0.1862, 0.6314, 0.8827], ["O", 0.3535, 0.185, 0.6618], ["O", 0.9495, 0.1125, 0.7705], ["O", 0.692, 0.2691, 0.8402], ["Lu", 0.6675, 0.0348, 0.6964], ["O", 0.5223, 0.0477, 0.6615], ["O", 0.3455, 0.6685, 0.6642], ["Lu", 0.0152, 0.3244, 0.9343], ["Lu", 0.3347, 0.8297, 0.936], ["O", 0.0867, 0.5723, 0.8483], ["O", 0.6546, 0.6648, 0.7122], ["Lu", 0.15, 0.102, 0.9371], ["O", 0.6641, 0.9507, 0.8044], ["O", 0.0505, 0.5012, 0.9056], ["O", 0.0004, 0.1624, 0.8422], ["Lu", 0.7062, 0.6661, 0.8712], ["Lu", 0.3983, 0.4306, 0.8282], ["Al", 0.5078, 0.198, 0.6824], ["Lu", 0.0891, 0.5333, 0.7991], ["O", 0.0678, 0.514, 0.7483], ["O", 0.6677, 0.8339, 0.8898], ["O", 0.3041, 0.1168, 0.9027], ["O", 0.8339, 0.2114, 0.8997], ["O", 0.0787, 0.9049, 0.7134], ["O", 0.8379, 0.6757, 0.6592], ["Lu", 0.4963, 0.3339, 0.9303], ["O", 0.0717, 0.3083, 0.7099], ["O", 0.3599, 0.5419, 0.7143], ["O", 0.1559, 0.8205, 0.9609], ["O", 0.3403, 0.1744, 0.9636], ["O", 0.8643, 0.0303, 0.7108], ["O", 0.1556, 0.3132, 0.6594], ["Lu", 0.6829, 0.151, 0.8004], ["O", 0.8303, 0.1723, 0.9619], ["O", 0.2051, 0.4066, 0.8014], ["O", 0.9984, 0.0194, 0.6611], ["Al", 0.5804, 0.3272, 0.857], ["O", 0.2264, 0.7661, 0.7199], ["Lu", 0.4076, 0.9086, 0.7512], ["O", 0.8343, 0.7651, 0.8316], ["Al", 0.5007, 0.8019, 0.8744], ["O", 0.8651, 0.5933, 0.884], ["O", 0.5385, 0.5141, 0.9018], ["O", 0.9956, 0.4952, 0.9621], ["Al", 0.5137, 0.6822, 0.69], ["O", 0.3457, 0.7229, 0.7861], ["Al", 0.2337, 0.9103, 0.6976], ["Lu", 0.867, 0.827, 0.6922], ["O", 0.4096, 0.056, 0.7122], ["O", 0.1994, 0.9169, 0.7696], ["Al", 0.0471, 0.2173, 0.8037], ["O", 0.9866, 0.9184, 0.8803], ["O", 0.1777, 0.1327, 0.8008], ["O", 0.5372, 0.3508, 0.7078], ["O", 0.2152, 0.9505, 0.838], ["Al", 0.9878, 0.1689, 0.681], ["Lu", 0.87, 0.0414, 0.8807], ["Lu", 0.6562, 0.1437, 0.9317], ["O", 0.3405, 0.6646, 0.9619], ["Al", 0.8296, 0.4271, 0.6838], ["O", 0.456, 0.4223, 0.7842], ["Lu", 0.0189, 0.7076, 0.7483], ["Lu", 0.871, 0.3946, 0.8721], ["O", 0.4528, 0.8792, 0.8441], ["Lu", 0.0133, 0.7545, 0.8475], ["O", 0.9189, 0.3066, 0.7964], ["O", 0.1867, 0.8494, 0.661], ["O", 0.6587, 0.8325, 0.6639], ["O", 0.5349, 0.8315, 0.7205]]}, "definitions": "The barrier for holes is the channel's valence edge less the insulator's, and that for electrons is the insulator's conduction edge less the channel's. By our own rule, the glass's valence edge passes over one filled level for every 20 anions, which in oxides usually puts it 0.2 to 0.7 eV under the highest, and with nitrogen can put it further. Its conduction edge passes over up to as many empty levels that are spread over fewer than ten atoms.", "run_times": ["r²SCAN and HSE06 on the channel's crystal (8 atoms): 8 s on 16 vCPUs (Intel Xeon).", "melt, quench and vibrations of the glass with PET-MAD, 6 runs (100 atoms): 756 to 827 s each on 4 vCPUs (Intel Xeon).", "r²SCAN relaxation of the glass in the DFT code, 6 runs (100 atoms): 204 to 992 s each on 16 vCPUs (AMD EPYC, Intel Xeon).", "levels of the glass in the DFT code, once with HSE06 and twice with dielectric-dependent PBE0, 6 runs (100 atoms): 397 to 577 s each on 16 vCPUs (AMD EPYC).", "melt and quench of the insulator on the channel with PET-MAD, 10 runs (280 atoms): 597 to 1,494 s each on 16 vCPUs (AMD EPYC, Intel Xeon).", "r²SCAN relaxation of the stack in the DFT code, 10 runs (376 atoms): 216 to 457 s each on 16 vCPUs (AMD EPYC, Intel Xeon)."]}